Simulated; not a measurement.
{"property": "adsorption energy", "adsorbate": "F", "adsorbate_name": "fluorine atom", "adsorbate_formula": "F", "surface": "bare RuO₂(110)", "series": ["Adsorption of single atoms on bare RuO₂(110), changing the element", "Adsorption of the radicals CH3, NH2, OH and F on bare RuO₂(110), changing the element", "Adsorption of F on the bare (110) faces of rutile oxides, changing the metal"], "definition": "The energy of the slab with one adsorbate, less those of the relaxed clean slab and the free adsorbate, so that a negative one means binding. It has no zero-point, thermal or spin–orbit term.", "method": "Plane-wave PAW DFT, with a dipole correction and Gaussian smearing of 0.2 eV, extrapolated to none. r²SCAN+rVV10 relaxed the slabs at a cutoff of 570 eV with a shifted 2×2 mesh, and their energies are single points with a Γ-centred 3×3 mesh. rev-vdW-DF2, vdW-DF2 and RPBE each relaxed the lowest structure and its references again, with no search of its own (so a looser form may be lower in it) and with the slab scaled to its own lattice, at 510 eV (570 for vdW-DF2). The free adsorbate is in a box, at Γ with 0.01 eV of smearing. The DFT code's cutoffs are the middle of a smooth edge, and its single points have its search for lower electronic states. Its runs with the adsorbate are spin-polarised, with a free moment.", "slab": "The slab was cut from the bulk crystal, with 3 trilayers. The lowest is held at the bulk's places. Its cell has 72 O and 36 Ru, and one adsorbate on one side, which is 0.85 per nm².", "search": "The learned potential PET-MAD with D3 and another learned potential proposed poses from 128 starts and 8 further moves. DFT took a few steps in 6 trials, and went on to relax 2. The search didn't look for reactions with the surface or for sites beneath it, which may lie lower. Starts were put in contact, so a barrier may lie between the gas and a structure here.", "known_errors": "Against 5 measured energies of small molecules on RuO₂, IrO₂ and TiN, r²SCAN+rVV10 failed our check. It missed them by 0.47 eV on average (41% of their mean), mostly binding too strongly. The other methods' errors in the energies were 31% in rev-vdW-DF2, 17% in vdW-DF2 and 36% in RPBE. None of those adsorbates had F. Against the RPA on its own structures, on Cu, Ru, Mo and TiN, r²SCAN+rVV10 bound molecules more strongly by 0.42 eV on average (44%, in 38 cases), and atoms and radicals by 0.45 eV (12%, in 17). rev-vdW-DF2 did so by 21% and 13%. In 70 random cases, two searches that were at least as thorough as this one differed by over 0.05 eV in five (by up to 1.2 eV, or about 50%), and in a sixth only one of them found a minimum with the molecule whole. So a lower structure is missed in a few per cent or more. In 25 cases, 1.3 to 2 times the area moved the energy by 0.02 eV on average (1%), and 0.19 at most. On ten metallic faces two more held layers moved CO's and O's energies by 0.06 eV on average (2%), and by 0.13 at most.", "notes": ["This slab's lowest state is magnetic in r²SCAN+rVV10, and more weakly so in RPBE, which wasn't checked against a measurement.", "That magnetism lowers the clean slab by 2.4 eV in r²SCAN+rVV10, which is probably much exaggerated."], "adsorption_energy_eV": {"r²SCAN+rVV10": -4.04, "rev-vdW-DF2": -4.19, "vdW-DF2": -3.81, "RPBE": -3.64}, "the_same_from_half_of_F2_eV": {"r²SCAN+rVV10": -3.18, "rev-vdW-DF2": -3.01, "vdW-DF2": -2.9, "RPBE": -2.66}, "in_r²SCAN+rVV10": {"geometry": {"about": "A bond here is a distance within 0.4 Å of the sum of two covalent radii, or 0.3 Å with H.", "binding": "It is bonded to 1 Ru of the surface.", "bonds_to_the_surface": {"adsorbate F to surface Ru (which had 5 O among its neighbours)": {"ang": [1.87], "bond_index_ICOBI": [0.62]}}, "height_of_its_lowest_F_over_the_outermost_O_ang": 0.66, "largest_move_in_the_slab_but_for_H_ang": {"Ru": 0.14}, "shortest_distance_to_its_periodic_images_ang": 11.25}, "parts_of_the_energy_eV": {"straining_the_slab": 0.19, "joining_the_two_in_those_shapes": -4.23}, "rVV10's_term_within_the_whole_eV": -0.1, "bader_charges_e": {"net_on_the_adsorbate's_atoms": -0.58, "at_its_closest_bonds_before_and_after": {"surface Ru (which had 5 O among its neighbours)": [1.74, 1.98]}}, "work_function_clean_and_covered_eV": [5.68, 6.19], "d_band_centre_of_the_clean_site_from_the_fermi_level_eV": {"Ru": -1.33}, "moments_muB": {"free_adsorbate": 1.0, "clean_slab": 10.1, "slab_with_the_adsorbate": 9.72, "of_which_on_the_adsorbate_by_hirshfeld": -0.14, "sum_of_the_slab's_atoms'_sizes_clean_and_covered": [43.8, 44.6]}, "vibrations": {"about": "Harmonic and unscaled. The slab is fixed but for atoms bonded to the adsorbate (unless 6.5 or more times as heavy as their partner), so some modes are partly the slab's. The zero-point change is with all of it fixed. The adsorbed list has only modes with over 12% of their kinetic energy on the adsorbate. Modes against the surface are rough, and those under 100 cm⁻¹ aren't listed.", "adsorbed_per_cm": [616], "change_of_zero_point_energy_on_adsorption_eV": 0.06}, "other_relaxed_structures": [{"binding": "It is bonded to 2 Ru of the surface. Within the slab 2 Ru–O bonds opened and 1 Ru–O bond formed.", "closest_bonds": ["adsorbate F to surface Ru (which had 6 O among its neighbours), 2.07 Å", "adsorbate F to surface Ru (which had 6 O among its neighbours), 2.07 Å"], "energy_from_the_same_zero_eV": -3.57}], "structure": {"about": "In Å, from the slab's nearest atom, with z along the outward normal.", "cell_ang": [[11.253, 0.0, 0.0], [-4.165, 10.454, 0.0], [0.0, 0.0, 26.0]], "adsorbate": ["F 0.00 0.00 1.87"], "nearest_atoms_of_the_slab": ["Ru 0.00 0.00 0.00", "O 1.98 0.13 0.02", "O -1.98 -0.13 0.02", "O -0.62 1.89 0.02", "O 0.62 -1.89 0.02", "O -1.78 -2.62 1.20", "O 1.77 2.62 1.20", "Ru 2.56 -1.74 -0.16", "Ru -2.57 1.74 -0.16", "O 0.00 0.00 -1.94"]}}, "as_the_other_functionals_relaxed_it": {"rev-vdW-DF2": {"lattice_longer_by_percent": 0.6, "bond_from_its_F_to_Ru_ang": 1.9}, "vdW-DF2": {"lattice_longer_by_percent": 3.1, "bond_from_its_F_to_Ru_ang": 1.93}, "RPBE": {"lattice_longer_by_percent": 1.7, "bond_from_its_F_to_Ru_ang": 1.91}}, "orbital_levels_from_the_vacuum_eV": {"about": "An empty level within 1.2 eV of the vacuum is left out.", "r²SCAN+rVV10": {"free_adsorbate": {"highest_filled": -10.74, "lowest_empty": -8.07}}}, "runs_below": "They are those on the slab with its adsorbate, and any that ran out of memory. The references' had like inputs, and are left out with their warnings. The first steps were stopped after six on purpose, which the DFT code can call a failure.", "run_times": ["relaxations with a learned potential, and not DFT (109 atoms): 10 s on one shared H100.", "search for poses with the learned potential PET-MAD-S 1.6.0 and D3 (109 atoms): 341 s on 16 vCPUs (AMD EPYC).", "r²SCAN+rVV10 first steps from several poses in the DFT code, 2 runs (109 atoms): 913 to 1,392 s each on 8 vCPUs (AMD EPYC).", "run in the DFT code that needed more memory, 2 runs: 123 to 585 s each on 8 vCPUs (AMD EPYC).", "r²SCAN+rVV10 forces at displaced structures, for vibrations, in the DFT code (109 atoms): 2,051 s on 16 vCPUs (Intel Xeon).", "r²SCAN+rVV10 single point, 2 runs (109 atoms): 882 to 1,013 s each on 16 vCPUs (AMD EPYC, Intel Xeon).", "rev-vdW-DF2 relaxation (109 atoms): 428 s on 8 vCPUs (Intel Xeon).", "rev-vdW-DF2 single point (109 atoms): 1,691 s on 16 vCPUs (Intel Xeon).", "vdW-DF2 relaxation (109 atoms): 433 s on 16 vCPUs (Intel Xeon).", "vdW-DF2 single point (109 atoms): 1,110 s on 16 vCPUs (Intel Xeon).", "RPBE relaxation (109 atoms): 461 s on 8 vCPUs (Intel Xeon).", "RPBE single point (109 atoms): 760 s on 16 vCPUs (Intel Xeon)."]}